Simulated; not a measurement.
{"formula": "La2O3", "space_group": "P-3m1", "property": "point defect", "of": {"defect": "Pt on La's site"}, "method": {"name": "r²SCAN supercell at one k-point, searched from several starting structures in PBEsol, relaxed in VASP, given its energies by single points in our DFT code, corrected for its size, and set against HSE06's band edges, with VASP's changes of energy in a larger supercell of 120 atoms", "program": "VASP 6.6.1 for the supercells' structures, with our DFT code for their energies, our DFT code for the band edges and the permittivity, and pydefect 0.10.1 for the correction", "known_error": "Twenty-nine levels of Ti to Cu, nearly all in tetrahedral semiconductors, were 0.2 eV from measured ones on average, but both in gaps of over 3.5 eV were 0.8 too high; formation energies were 0.5 eV off for Schottky and Frenkel pairs, nearly all in halides, and a like calculation of neutral oxygen vacancies was 0.8 eV off; those tests had no larger supercell and no 4d or 5d guest. All those tests but the oxygen vacancies' had VASP's energies for the supercells, and not our DFT code's. The cells weren't relaxed again in our DFT code, which would usually change the energies only slightly. A capture's relaxation and emission peak are more sensitive to that."}, "notes": ["Charges from +3 to −3 were calculated, in a supercell of 60 atoms whose images lie 10.0 Å apart. There, at one mean-value k-point, away from Γ, VASP relaxed 31 defect structures with PBEsol, and then, with r²SCAN, the best at each charge that the defect held. A relaxation stops, often at its first step in the second functional, once it is predicted to gain under 4 meV more in the first or 8 meV in the second, and that gain is counted. One that runs out of steps may have up to 50 meV left. The size correction (after Kumagai and Oba) uses a static permittivity of 26 to 27 by axis.", "No charge more positive than +3 was calculated, though it may reach one, so a level may be missing, and the formation energy too high. Each charge's spin was chosen at a k-point that splits degenerate levels, and in PBEsol unless another came close there, so a higher one may be the true one. Only the nearest neighbours are listed, so longer bonds may be left out. HSE06 often makes so wide a gap too narrow, by a few tenths of an eV or, in the widest, by over 2 eV, so levels may lie further from one edge or both than is given, and one just inside the true gap may be missed. The edges' error also passes into the formation energies of charged states, and of those with a shallow or localised carrier.", "Spin–orbit coupling is left out, though it is strong in the 5d shell of Pt, so any level or spin that involves that shell is less sure.", "The remaining notes are on the crystal's structure and ground state.", "The gap in r²SCAN is typically 20 to 30% too narrow, by our tests."], "caution": "Some of these results are doubtful; see the notes after them.", "values": {"host_band_gap_eV": 5.29, "stable_charges": [3, 2, 1, -1, -3], "further_charges_may_be_stable": true, "transition_levels": [{"charges": "+3/+2", "above_valence_band_eV": 0.72, "below_conduction_band_eV": 4.57}, {"charges": "+2/+1", "above_valence_band_eV": 1.09, "below_conduction_band_eV": 4.2}, {"charges": "+1/-1", "above_valence_band_eV": 1.83, "below_conduction_band_eV": 3.45}, {"charges": "-1/-3", "above_valence_band_eV": 3.35, "below_conduction_band_eV": 1.94}], "formation_energy_with_fermi_level_at_valence_band_top_eV": {"+3": -1.87, "+2": -1.15, "+1": -0.06, "0": 1.84, "-1": 3.61, "-2": 7.49, "-3": 10.3}, "formation_energy_with_fermi_level_in_mid_gap_eV": 0.96, "growth_for_these_energies": {"favours_the_defect": "most", "chemical_potentials_from_elements_at_0_K_eV": {"Pt": -0.49, "La": -7.56}, "in_equilibrium_with": ["O₂ gas at 1000 K and 1 bar", "solid La₄PtO₇ (structure by analogy)"]}, "unpaired_electrons": {"+3": 2, "+2": 1, "+1": 0, "-1": 0, "-3": 0}, "capture_of_a_carrier": {"charge_before": 1, "captures": "electron", "zero_phonon_line_eV": 3.39, "relaxation_energy_eV": 2.6, "mean_phonon_energy_meV": 33, "huang_rhys_factor": null, "classical_barrier_to_nonradiative_capture_eV": 0.06, "emission_peak_if_radiative_eV": null, "emission_width_at_300_K_eV": null}}, "structure": {"cell": {"a": 3.935, "c": 6.126}, "sites": [["La", "2d", "1/3", "2/3", 0.2461], ["O", "1a", 0, 0, 0], ["O", "2d", "1/3", "2/3", 0.6461]], "relaxed_in": "r²SCAN", "starting_structure": "a calculated one from the Materials Project"}, "ground_state": {"method": "r²SCAN", "program": "our DFT code", "energy_above_hull_meV_per_atom": 0, "magnetic_order": "none"}, "notes_on_the_results": {"notes": ["Aligned by the mean electrostatic potential, HSE06's valence-band top lies 0.69 eV below r²SCAN's, and its conduction-band bottom 0.36 eV above r²SCAN's, whose gap is 4.24 eV with the supercell's settings. Unless it is said below, a deep level stays put while those edges move, so its depth changes by that edge's shift.", "The formation energies and levels are from single points in our DFT code with r²SCAN, at the same k-point, on the structures that VASP relaxed: the perfect cell's and the defect's at charges of +3, +2, +1, 0, −1, −2 and −3. The elements' energies are our DFT code's too, as the chemical potentials are. The structures, the spins, the orbitals that decide which states count, the changes in the larger supercell and the relaxation that follows a capture are VASP's. So are r²SCAN's own gap and band edges above.", "With r²SCAN, VASP also relaxed the states that are stable or nearly so in a larger supercell, of 120 atoms whose images lie 13.6 Å apart, and corrected them likewise. That changed their energies by +0.03 eV at +3, −0.10 eV at +2, −0.15 eV at +1, +0.03 eV at 0, +0.05 eV at −1, +0.07 eV at −2 and +0.11 eV at −3. The results include those changes, while the structures, the relaxation that follows a capture and any other state's energy are the first cell's. Counting from the valence-band top, the first cell alone gave (+3/+2) at 0.85 eV; (+2/+1) at 1.14 eV; (+1/0) at 1.72 eV; (0/−1) at 1.74 eV; (−1/−3) at 3.31 eV. A still larger cell might move (+3/+2) and (+1/−1) by up to as much again, either way.", "The level (+1/−1) takes more than one electron at once, but there the charge 0 lies 0.07 eV higher, so near that a negative U isn't shown. The level (−1/−3) takes more than one electron at once (negative U), and there the charge −2 lies 0.54 eV higher.", "At a charge of +1, it has 6 O at 2.09 to 2.15 Å, where La had 7 O at 2.37 to 2.73 Å (of which 1 O is now 3.84 Å away), and lies 0.3 Å off the site, and one O atom has moved 1.1 Å away from the defect's site. At a charge of +2, with one unpaired electron and 47% of the atoms' spin on one Pt, it has 6 O at 1.99 to 2.13 Å, where La had 7 O at 2.37 to 2.73 Å (of which 1 O is now 3.81 Å away), and lies 0.3 Å off the site, and one O atom has moved 1.1 Å away from the defect's site. At a charge of +3, with two unpaired electrons and 41% of the atoms' spin on one Pt, it has 6 O at 1.96 to 2.05 Å, where La had 7 O at 2.37 to 2.73 Å (of which 1 O is now 3.83 Å away), and lies 0.3 Å off the site, and one O atom has moved 1.1 Å away from the defect's site. At a charge of −1, it has 4 O at 2.02 to 2.10 Å, where La had 7 O at 2.37 to 2.73 Å (of which 3 O are now 3.62 to 3.90 Å away), and lies 1.2 Å off the site. At a charge of −3, it has 3 O at 2.02 to 2.86 Å, where La had 7 O at 2.37 to 2.73 Å (of which 4 O are now 3.15 to 3.98 Å away), and lies 1.3 Å off the site, and one O atom has moved 1.1 Å away from the defect's site.", "At a charge of +1 the defect can capture an electron from the conduction-band bottom, which frees 3.39 eV. The atoms then move, by 21.3 amu^½ Å in mass-weighted distance, and give 2.60 eV to phonons, so the emission peaks at 0.79 eV. Of that relaxation, 0.34 eV is the correction for the cell's size, mostly for the ions' polarisation beyond it. The motion and its forces are only those within the cell. By the forces that set off that motion, the phonons' mean energy is 33 meV, and so the Huang–Rhys factor is 78. That makes the band 0.69 eV wide at half its height in the cold, and 0.92 eV at 300 K. The two states' parabolas cross 0.06 eV up, which is the classical barrier to capture without light. Any error in HSE06's gap passes into these energies. This capture is at the level (+1/0), 1.90 eV above the valence-band top and 3.39 eV below the conduction-band bottom. That isn't among the levels above, since the state at a charge of 0 misses being stable by 0.07 eV where it comes nearest. In that state, with one unpaired electron and 56% of the atoms' spin on one Pt, it has 4 O at 1.95 to 2.02 Å, where La had 7 O at 2.37 to 2.73 Å (of which 3 O are now 3.55 to 3.87 Å away), and lies 1.1 Å off the site. Stiff modes rule the phonons' mean energy, and far softer ones the atoms' motion, so that Huang–Rhys factor can't be trusted. This isn't the light of a transition within Pt's own d or f shells, which wasn't calculated. By these energies so much of what the capture frees goes to phonons that it would hardly give light, so its peak and width are only for information. In our tests in GaN, this method's emission peaks were 0.15 to 0.9 eV too low.", "Where Pt has a partly filled d or f shell, its levels are less sure, since r²SCAN misplaces such a shell. Much of the conduction-band bottom lies on La, whose 4f levels r²SCAN misplaces, so the defect's levels are less sure than usual.", "O₂ is taken as no richer than at 1000 K and 1 bar, and all else is at 0 K. With the Fermi level less than 0.62 eV above the valence-band top, or less than 1.85 eV below the conduction-band bottom, its energy is below zero, so it would form until it had pushed the Fermi level back."]}, "run_times": {"this_property": ["Our DFT code, r²SCAN single point, 9 runs: from 5 s (5 atoms, 144 k-points) to 2.7 min (60 atoms, 1 k-point, spin-polarised, charged cell) on 4 vCPUs, summing to 15 min.", "Our DFT code, HSE06 single point with band energies (5 atoms, 75 k-points, bands at 7 k-points): 27 s on 16 vCPUs (AMD EPYC).", "Our DFT code, r²SCAN single point with band energies (5 atoms, 288 k-points, bands at 4 k-points): 5 s on 4 vCPUs (AMD EPYC).", "Our DFT code, r²SCAN DFPT Γ-point phonons, permittivity and Born charges with their ground state (5 atoms, 144 k-points, further k-points of its own for the field's response): 17 s on 4 vCPUs (AMD EPYC).", "pydefect, finite-size charge corrections, 42 runs: 1 to 4 s each on 4 vCPUs, summing to 90 s.", "Its runs, timed or not, include those on the perfect crystal, and any on an element, but not those behind its hull of competing phases."]}}